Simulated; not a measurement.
{"formula": "InAlCl4", "space_group": "Pnma", "property": "phonon spectrum", "method": {"name": "harmonic phonons by finite displacements in r²SCAN+rVV10", "program": "Our DFT code for the forces and phonopy 4.13 for the interpolation, with our own scripts for the force constants and sums", "known_error": "In our tests of r²SCAN, 11 of 136 crystals with a measured structure had an imaginary mode, and in 7 crystals whose lowest mode was at 20i to 73i cm⁻¹, VASP's lay within 9 cm⁻¹ of it."}, "notes": ["The force constants are from frozen waves at 8 distinct wavevectors, on a superlattice that is at least 13 Å across.", "The LO–TO splitting is from Born charges and ε∞ found by perturbation theory in our DFT code with r²SCAN.", "The optical frequencies at Γ are without the shift of the longitudinal modes.", "The zone's boundary is listed only where a wave doubles the cell.", "The dispersion's lines are in the reciprocal axes of the conventional cell, and run from Γ up to the wave that doubles the primitive cell. A point with * is interpolated, which is least sure for the lowest branches, and can make a real mode imaginary. At ζ = 0 the longitudinal modes have their shift for that direction. A mode with * that lies below the lowest calculated one may be the interpolation's own error.", "A negative frequency is an imaginary one.", "Wavevectors q are in the reciprocal axes of the conventional cell.", "The remaining notes are on the crystal's structure and ground state.", "The gap of a halide in r²SCAN+rVV10 is typically 25 to 35% too narrow, by our tests."], "caution": "Some of these results are doubtful; see the notes after them.", "values": {"has_imaginary_modes": true, "most_imaginary_frequency_cm-1": -14, "most_imaginary_at": "q = (1/2, 0, 1/2)", "highest_frequency_cm-1": 525, "optical_frequencies_at_gamma_cm-1": [-11, -11, -8, 3, 19, 22, 28, 33, 35, 41, 42, 44, 48, 48, 54, 56, 56, 57, 60, 61, 61, 63, 65, 68, 70, 72, 73, 74, 76, 82, 82, 89, 99, 120, 122, 126, 127, 128, 128, 133, 134, 161, 166, 174, 176, 176, 176, 177, 178, 182, 184, 188, 196, 349, 350, 355, 355, 475, 477, 481, 481, 483, 486, 492, 496, 498, 501, 506, 518], "highest_longitudinal_frequency_at_gamma_cm-1": 525, "frequencies_at_zone_boundary_cm-1": {"q = (1/2, 0, 1/2)": [-14, -14, 5, 5, 25, 25, 29, 29, 33, 33, 38, 38, 41, 41, 45, 45, 49, 49, 55, 55, 58, 58, 59, 59, 66, 66, 68, 68, 70, 70, 80, 80, 84, 84, 96, 96, 120, 120, 125, 125, 128, 128, 130, 130, 170, 170, 170, 170, 178, 178, 179, 179, 190, 190, 191, 191, 352, 352, 354, 354, 476, 476, 483, 483, 488, 488, 490, 490, 502, 502, 520, 520], "q = (1/2, 0, 0)": [-13, -13, 13, 13, 18, 18, 22, 22, 24, 24, 41, 41, 44, 44, 45, 45, 49, 49, 55, 55, 57, 57, 61, 61, 66, 66, 72, 72, 72, 72, 77, 77, 89, 89, 97, 97, 125, 125, 125, 125, 128, 128, 129, 129, 163, 163, 175, 175, 176, 176, 179, 179, 185, 185, 195, 195, 350, 350, 355, 355, 476, 476, 483, 483, 484, 484, 495, 495, 502, 502, 522, 522], "q = (0, 0, 1/2)": [-11, -11, -7, -7, 18, 18, 28, 28, 30, 30, 31, 31, 43, 43, 44, 44, 53, 53, 54, 54, 61, 61, 63, 63, 64, 64, 68, 68, 72, 72, 74, 74, 79, 79, 99, 99, 120, 120, 122, 122, 131, 131, 134, 134, 169, 169, 170, 170, 178, 178, 179, 179, 182, 182, 193, 193, 352, 352, 354, 354, 476, 476, 483, 483, 486, 486, 498, 498, 505, 505, 514, 514], "q = (0, 1/2, 1/2)": [8, 8, 12, 12, 22, 22, 28, 28, 37, 37, 41, 41, 46, 46, 47, 47, 53, 53, 53, 53, 55, 55, 58, 58, 73, 73, 75, 75, 79, 79, 84, 84, 92, 92, 92, 92, 121, 121, 122, 122, 123, 123, 142, 142, 169, 169, 173, 173, 174, 174, 180, 180, 184, 184, 184, 184, 350, 350, 350, 350, 481, 481, 481, 481, 482, 482, 502, 502, 503, 503, 516, 516], "q = (0, 1/2, 0)": [12, 12, 13, 13, 26, 26, 26, 26, 33, 33, 43, 43, 44, 44, 50, 50, 52, 52, 54, 54, 56, 56, 57, 57, 67, 67, 75, 75, 82, 82, 82, 82, 87, 87, 96, 96, 120, 120, 122, 122, 125, 125, 143, 143, 171, 171, 172, 172, 174, 174, 176, 176, 183, 183, 185, 185, 350, 350, 350, 350, 479, 479, 481, 481, 492, 492, 494, 494, 510, 510, 511, 511], "q = (1/2, 1/2, 0)": [16, 16, 16, 16, 29, 29, 29, 29, 38, 38, 38, 38, 42, 42, 42, 42, 53, 53, 53, 53, 58, 58, 58, 58, 70, 70, 70, 70, 83, 83, 83, 83, 91, 91, 91, 91, 122, 122, 122, 122, 135, 135, 135, 135, 170, 170, 170, 170, 177, 177, 177, 177, 184, 184, 184, 184, 350, 350, 350, 350, 482, 482, 482, 482, 491, 491, 491, 491, 510, 510, 510, 510], "q = (1/2, 1/2, 1/2)": [19, 19, 19, 19, 28, 28, 28, 28, 38, 38, 38, 38, 46, 46, 46, 46, 49, 49, 49, 49, 59, 59, 59, 59, 71, 71, 71, 71, 82, 82, 82, 82, 91, 91, 91, 91, 122, 122, 122, 122, 134, 134, 134, 134, 170, 170, 170, 170, 177, 177, 177, 177, 184, 184, 184, 184, 350, 350, 350, 350, 480, 480, 480, 480, 492, 492, 492, 492, 509, 509, 509, 509]}, "dispersion_cm-1": {"(ζ, 0, 0)": {"ζ = 0": [-11, -11, -8, 0, 0, 0, 3, 20, 23, 28, 33, 35, 41, 42, 48, 48, 51, 54, 55, 56, 60, 61, 61, 63, 65, 68, 70, 70, 73, 74, 76, 82, 82, 89, 96, 99, 120, 122, 126, 127, 127, 128, 133, 134, 161, 166, 174, 176, 176, 177, 177, 178, 182, 188, 195, 196, 349, 350, 355, 355, 475, 477, 481, 481, 483, 486, 493, 499, 501, 506, 518, 525], "ζ = 1/4*": [-13, -12, 8, 10, 10, 13, 19, 22, 25, 25, 34, 37, 38, 42, 48, 49, 51, 53, 55, 57, 58, 59, 59, 62, 67, 67, 67, 71, 72, 75, 75, 80, 85, 90, 96, 99, 122, 123, 127, 127, 127, 127, 131, 132, 161, 165, 174, 176, 176, 177, 178, 179, 181, 188, 195, 195, 350, 350, 355, 355, 475, 477, 481, 482, 484, 485, 493, 499, 500, 505, 519, 524], "ζ = 3/8*": [-13, -13, 12, 12, 14, 18, 19, 21, 23, 29, 34, 40, 40, 43, 46, 48, 50, 53, 53, 56, 57, 58, 60, 62, 66, 66, 70, 72, 72, 74, 75, 78, 88, 90, 96, 98, 123, 124, 126, 126, 127, 128, 129, 131, 162, 164, 175, 176, 176, 176, 179, 180, 182, 187, 195, 195, 350, 350, 355, 355, 476, 476, 482, 483, 484, 484, 494, 497, 501, 504, 521, 523], "ζ = 1/2": [-13, -13, 13, 13, 18, 18, 22, 22, 24, 24, 41, 41, 44, 44, 45, 45, 49, 49, 55, 55, 57, 57, 61, 61, 66, 66, 72, 72, 72, 72, 77, 77, 89, 89, 97, 97, 125, 125, 125, 125, 128, 128, 129, 129, 163, 163, 175, 175, 176, 176, 179, 179, 185, 185, 195, 195, 350, 350, 355, 355, 476, 476, 483, 483, 484, 484, 495, 495, 502, 502, 522, 522]}, "(0, ζ, 0)": {"ζ = 0": [-11, -8, 0, 0, 0, 3, 19, 23, 24, 28, 33, 35, 41, 42, 44, 48, 48, 54, 55, 56, 57, 60, 61, 63, 65, 68, 70, 72, 73, 74, 76, 82, 82, 88, 89, 99, 120, 122, 126, 127, 127, 128, 133, 134, 161, 173, 174, 176, 176, 176, 177, 178, 182, 184, 188, 196, 349, 350, 355, 355, 477, 481, 481, 483, 486, 492, 496, 499, 501, 506, 516, 518], "ζ = 1/8*": [-11, 4, 4, 10, 16, 17, 19, 19, 29, 31, 33, 34, 41, 44, 45, 48, 48, 54, 55, 57, 58, 58, 62, 62, 65, 67, 68, 71, 73, 76, 78, 82, 84, 88, 88, 96, 120, 124, 126, 126, 128, 131, 132, 133, 163, 173, 174, 174, 176, 177, 177, 178, 181, 184, 188, 195, 349, 350, 354, 355, 477, 481, 481, 483, 486, 493, 496, 498, 501, 506, 516, 517], "ζ = 1/4*": [-7, 7, 12, 14, 16, 17, 30, 31, 31, 32, 32, 39, 40, 44, 49, 49, 49, 52, 55, 57, 58, 59, 60, 62, 63, 66, 70, 71, 75, 79, 80, 84, 87, 89, 90, 90, 120, 122, 124, 126, 129, 131, 134, 135, 167, 172, 173, 173, 176, 176, 177, 178, 180, 184, 186, 192, 349, 350, 353, 353, 478, 480, 480, 482, 487, 494, 496, 499, 499, 507, 515, 516], "ζ = 1/2": [12, 12, 13, 13, 26, 26, 26, 26, 33, 33, 43, 43, 44, 44, 50, 50, 52, 52, 54, 54, 56, 56, 57, 57, 67, 67, 75, 75, 82, 82, 82, 82, 87, 87, 96, 96, 120, 120, 122, 122, 125, 125, 143, 143, 171, 171, 172, 172, 174, 174, 176, 176, 183, 183, 185, 185, 350, 350, 350, 350, 479, 479, 481, 481, 492, 492, 494, 494, 510, 510, 511, 511]}, "(0, 0, ζ)": {"ζ = 0": [-11, -11, -8, 0, 0, 0, 3, 19, 23, 33, 35, 38, 41, 42, 44, 48, 48, 54, 56, 57, 58, 60, 61, 61, 65, 68, 70, 72, 73, 74, 76, 77, 82, 82, 89, 100, 120, 126, 126, 127, 127, 128, 133, 134, 161, 166, 174, 176, 176, 177, 178, 181, 182, 184, 188, 196, 349, 350, 355, 355, 475, 477, 481, 481, 486, 492, 496, 499, 501, 506, 509, 522], "ζ = 5/24*": [-15, -7, -7, -4, 8, 16, 20, 22, 24, 33, 34, 35, 37, 44, 45, 46, 51, 52, 55, 56, 59, 61, 63, 63, 66, 66, 68, 69, 70, 75, 77, 78, 79, 80, 91, 102, 120, 122, 125, 125, 129, 130, 133, 134, 163, 167, 173, 175, 177, 177, 178, 180, 181, 184, 189, 195, 350, 351, 354, 355, 475, 477, 481, 482, 485, 491, 496, 498, 502, 508, 508, 520], "ζ = 1/4*": [-15, -7, -7, -5, 10, 18, 23, 23, 25, 33, 34, 34, 37, 44, 45, 45, 51, 52, 55, 56, 59, 61, 63, 63, 65, 66, 67, 69, 70, 75, 77, 77, 79, 80, 92, 102, 120, 121, 124, 125, 129, 131, 133, 134, 163, 167, 173, 175, 177, 177, 178, 180, 181, 184, 190, 195, 350, 352, 354, 355, 475, 477, 481, 482, 485, 490, 497, 498, 503, 508, 508, 519], "ζ = 1/2": [-11, -11, -7, -7, 18, 18, 28, 28, 30, 30, 31, 31, 43, 43, 44, 44, 53, 53, 54, 54, 61, 61, 63, 63, 64, 64, 68, 68, 72, 72, 74, 74, 79, 79, 99, 99, 120, 120, 122, 122, 131, 131, 134, 134, 169, 169, 170, 170, 178, 178, 179, 179, 182, 182, 193, 193, 352, 352, 354, 354, 476, 476, 483, 483, 486, 486, 498, 498, 505, 505, 514, 514]}}, "density_of_states": {"bin_width_cm-1": 40, "percent_of_modes": [15, 26, 8, 10, 17, 0, 0, 0, 6, 0, 0, 2, 14, 0], "percent_imaginary": 1.2}, "mean_frequency_cm-1": null, "zero_point_energy_meV_per_atom": null, "vibrational_entropy_J_per_K_mol_atoms": null, "isochoric_heat_capacity_J_per_K_mol_atoms": null}, "structure": {"cell": {"a": 10.509, "b": 6.948, "c": 9.265}, "sites": [["In", "4c", 0.2013, 0.25, 0.2249], ["Al", "4c", 0.0667, 0.25, 0.6874], ["Cl", "4c", 0.2406, 0.25, 0.566], ["Cl", "4c", 0.4014, 0.25, 0.9473], ["Cl", "8d", 0.0667, 0.0011, 0.8247]], "relaxed_in": "r²SCAN+rVV10", "starting_structure": "a measured one from the Crystallography Open Database"}, "ground_state": {"method": "r²SCAN+rVV10", "program": "our DFT code", "energy_above_hull_meV_per_atom": 0, "magnetic_order": "none"}, "notes_on_the_results": {"notes": ["There are imaginary modes at 4 of the 8 wavevectors that were calculated. The lowest calculated mode is 14i cm⁻¹ at q = (1/2, 0, 1/2). It has 59% of its kinetic energy on In and 41% on Cl, and moves the atoms mostly along b. In moves furthest. So the crystal would probably distort at 0 K, unless zero-point motion prevents it. Heat can make such a structure stable, which harmonic phonons can't show.", "The sums over the modes don't count as values, since they need every mode to be real. With every imaginary mode, which is 1.2% of all, taken as a real one of the same size, the sums over the zone give a mean frequency of 171 cm⁻¹, a zero-point energy of 31.9 meV per atom, and at 298 K an entropy of 43.2 and a heat capacity of 22.7 J/(K·mol of atoms). The lowest gap in the spectrum runs from 102 to 119 cm⁻¹.", "The remaining notes are on the crystal's structure and ground state.", "Its volume ends 5% smaller than in the measured structure from which it began, which is beyond the usual error."]}, "run_times": {"this_property": ["Our DFT code, r²SCAN+rVV10 single point (24 atoms, 16 k-points): 20 s on 4 vCPUs (AMD EPYC).", "Our DFT code, r²SCAN+rVV10 single point, 93 runs: from 8 s (24 atoms, 16 k-points) to 27 s (48 atoms, 8 k-points) on 16 vCPUs (AMD EPYC), summing to 27 min.", "Our DFT code, r²SCAN DFPT permittivity and Born charges with their ground state (24 atoms, 16 k-points, further k-points of its own for the field's response): 33 s on 16 vCPUs (AMD EPYC).", "phonopy, phonon spectrum and thermal properties from given force constants (24 atoms): 4 s on 4 vCPUs (AMD EPYC).", "phonopy, phonon density of states from given force constants (24 atoms): 2 s on 4 vCPUs (AMD EPYC).", "phonopy, phonon dispersion from given force constants (24 atoms): 2 s on 4 vCPUs (AMD EPYC).", "Together these used 7.3 vCPU-hours."]}}